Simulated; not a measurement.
{"fragment": "Ni(acac)2", "formula": "NiC10H14O4", "abbreviations": {"acac": "acetylacetonate, C5H7O2"}, "face": "Ni₂Al₃(10-11)", "about": "Part of a network of reactions for the thermal atomic layer deposition of Ni2Al3 on itself. The slab was cut from the crystal at rev-vdW-DF2's lattice (a = 4.023, c = 4.895 Å), and is 8.5 Å thick, with its lowest 56% of atoms held and Al outermost. In rev-vdW-DF2 it had the lowest surface energy of 27 endings of 9 low-index faces that aren't polar, each in its smallest cell, at chemical potentials midway between those of the film's equilibria with its two neighbouring solids. In rev-vdW-DF2's tests of this slab with Cl, CO and an adatom, a finer k-mesh than the energies' moved an energy of adsorption by up to 0.01 eV (0.9%), a wider cell (where the site was the same) by 0.01 eV (0.9%), and more held layers by 0.04 eV (2.9%), where the percentages are of those energies' mean size.", "method": "Plane-wave PAW DFT. rev-vdW-DF2 made the structures and vibrations, from starts that learned potentials proposed, and r²SCAN+rVV10, optB88-vdW and RPBE are single points on those structures. optB88-vdW is close kin to rev-vdW-DF2, so their agreement shows little, and RPBE has no dispersion, so it binds large fragments too weakly. A star marks what is adsorbed. Each fragment is alone in its cell on a clean face, where a film that grows is crowded and rough. Energies are electronic, with no zero-point energy unless they say so. The slab is Al96Ni48, with its lowest 80 atoms held, in a cell of 1.93 nm² by 27.5 Å, with a dipole correction. Its k-mesh is 2×2 shifted for structures and 3×3 for energies, which are extrapolated from a Gaussian smearing of 0.2 eV. Each energy had a search for lower electronic states. rev-vdW-DF2's also tested for a magnet, and the other methods have spin only where it found one. Free molecules and solids were relaxed in rev-vdW-DF2 too, in cells and meshes of their own, and each method has one cutoff for them and the slab. Atoms count as bonded within 1.22 times the sum of their covalent radii plus 0.1 Å, and hollows of different stacking aren't told apart. Wavenumbers are with the slab held still, so by the reduced mass the stretch of a bond to one of its atoms is too low, by up to about half where that atom is much the lighter.", "search": "The learned potential PET-MAD relaxed 112 starts, which were made by bringing the free molecule down onto the face, and as that could put its centre on the slab, 48 more that were docked. It then tried 96 changes to the lowest. Another learned potential relaxed 144 more starts. DFT relaxed 2 of the proposed structures.", "known_errors": ["Against 9 binding energies of H, O and small molecules on Ru, Rh and Ir, derived from measurements, the mean absolute error was 0.33 eV (29% of the mean size) in rev-vdW-DF2, 0.49 (43%) in r²SCAN+rVV10, 0.33 (29%) in optB88-vdW and 0.29 (25%) in RPBE. In rev-vdW-DF2, all of them were too strong. RPBE's error is mostly that of NH₃ and two alkanes, which it binds too weakly or not at all. In rev-vdW-DF2, 7 differences between them of over 0.2 eV (0.61 on average) were 25% off, and 100% had the right sign. So rev-vdW-DF2 missed our pass mark (0.2 eV and 25%, with differences under 50% off and 85% right in sign). Trends between faces are barely tested. No measured case had a halogen, a precursor or a large ligand, or was on Mo or a compound.", "In all 26 whole reactions that were checked against tabulated enthalpies (of metal halides, carbonyls and RuO₄), all four methods put the way from the gaseous precursor to the film too far uphill, by a mean 1.6 to 1.9 eV a molecule (47% to 57% of the mean size). Their spread doesn't show this error, and how it's shared among the steps is unknown.", "A random 75 early fragments were searched again, about three times as hard and from another seed. In rev-vdW-DF2 that found a state over 0.1 eV lower (3% of a mean formation energy) in 6 of them, by at most 0.8 eV. The larger ones among them had had about 50 to 65 starts on PET-MAD, where later ones have 112."], "first_starts_that_became_something_else_on_PET-MAD": {"Ni(acac)* + acac*": 1}, "adsorption_energy_eV": {"reaction": "Ni(acac)2(g) → Ni(acac)2*", "rev-vdW-DF2": -5.51, "r²SCAN+rVV10": -5.71, "optB88-vdW": -5.76, "RPBE": -3.05, "range": "2.71 eV, 54% of their mean size (0.25 eV without RPBE)", "signs": "agree"}, "formation_energy_eV": {"reaction": "Ni(solid) + 10 CH4(g) + 4 H2O(g) → Ni(acac)2* + 17 H2(g)", "rev-vdW-DF2": 5.64, "r²SCAN+rVV10": 6.7, "optB88-vdW": 5.02, "RPBE": 9.8, "range": "4.78 eV, 70% of their mean size (1.68 eV without RPBE)", "signs": "agree"}, "desorption": {"about": "Whole, by detailed balance with an ideal gas, assuming that every collision sticks with no barrier, on 15 sites a nm². It may react sooner. The adsorbate's atoms vibrate harmonically on a rigid slab, with imaginary modes and those under 50 cm⁻¹ raised to that, which understates the entropy of what is loosely bound.", "°C": [200, 300, 400], "rev-vdW-DF2_zero_point_change_on_adsorbing_eV": -0.1, "free_energy_of_adsorption_at_10_Pa_eV": {"rev-vdW-DF2": [-4.06, -3.75, -3.44], "r²SCAN+rVV10": [-4.26, -3.95, -3.64], "optB88-vdW": [-4.31, -4.0, -3.69], "RPBE": [-1.6, -1.29, -0.98]}, "log10_rate_constant_per_s": {"rev-vdW-DF2": [-39.5, -29.3, -22.1], "r²SCAN+rVV10": [-41.7, -31.1, -23.6], "optB88-vdW": [-42.2, -31.5, -24.0], "RPBE": [-13.4, -7.7, -3.7], "range": [28.8, 23.8, 20.3], "range_without_RPBE": [2.7, 2.2, 1.9]}}, "in_rev-vdW-DF2": {"bonded": "Ni to 4 Al and 1 Ni; O to 1 Al (×3); C to 1 Al (×2); O to 2 Al", "bonds_to_the_slab_Å": {"Ni1–Al(s)": [2.3, 2.33, 2.52, 2.59], "Ni1–Ni(s)": [2.59], "O7–Al(s)": [1.81], "O15–Al(s)": [1.91], "O21–Al(s)": [1.95], "C22–Al(s)": [2.27], "C24–Al(s)": [2.07], "O29–Al(s)": [1.83, 1.89]}, "own_bonds_Å": {"C2–C6": 1.5, "C6–O7": 1.29, "C6–C8": 1.4, "C8–C10": 1.4, "C10–C11": 1.49, "Ni1–O15": 2.09, "C10–O15": 1.31, "C16–C20": 1.5, "Ni1–O21": 2.1, "C20–O21": 1.31, "C20–C22": 1.41, "C22–C24": 1.52, "C24–C25": 1.52, "C24–O29": 1.48}, "bader_charge_e": -4.54, "bader_charges_e": {"Ni1": -0.89, "C2": 0.01, "C6": 0.74, "O7": -1.37, "C8": -0.03, "C10": 0.68, "C11": 0.01, "O15": -1.31, "C16": 0.01, "C20": 0.65, "O21": -1.29, "C22": -0.38, "C24": -0.15, "C25": 0.02, "O29": -1.44}, "work_function_eV": {"clean": 3.88, "with_it": 3.18}, "d_band_centre_of_the_bonded_atoms_when_clean_eV": -2.23, "largest_move_of_a_slab_atom_Å": 0.31, "wavenumbers_cm-1": "37 54 71 89 103 106 112 121 129 138 142 148 151 157 180 191 193 216 219 231 247 256 273 300 349 364 430 448 479 480 504 511 540 575 595 627 722 788 790 821 894 918 936 937 985 990 994 996 1003 1005 1008 1071 1113 1176 1179 1253 1331 1337 1339 1341 1346 1353 1385 1393 1406 1406 1408 1419 1423 1428 1448 1457 1522 2896 2899 2911 2918 2955 2961 2964 2970 2994 3032 3043 3043 3045 3106", "poses_and_their_eV_above_it_on_the_structures_mesh": [["Ni to 4 Al and 1 Ni; O to 1 Al (×3); C to 1 Al (×2); O to 2 Al", 0.0], ["Ni to 4 Al; O to 1 Al (×2); C to 1 Al (×2); O to 2 Al", 0.01]], "structure_Å": "Ni1 0.00 0.00 1.33; C2 2.07 5.78 3.47; H3 2.66 5.67 4.39; H4 1.22 6.45 3.65; H5 2.69 6.27 2.70; C6 1.57 4.46 2.95; O7 0.81 4.50 1.91; C8 1.91 3.26 3.58; H9 2.48 3.32 4.51; C10 1.53 1.98 3.17; C11 1.79 0.77 4.01; H12 2.43 0.08 3.44; H13 0.84 0.24 4.20; H14 2.27 1.02 4.96; O15 0.92 1.74 2.03; C16 -3.28 -0.57 3.38; H17 -2.72 -0.39 4.31; H18 -2.88 -1.48 2.92; H19 -4.34 -0.72 3.62; C20 -3.07 0.60 2.47; O21 -1.87 0.72 1.97; C22 -4.12 1.46 2.08; H23 -5.06 1.30 2.62; C24 -3.89 2.92 1.69; C25 -3.78 3.80 2.93; H26 -3.59 4.85 2.64; H27 -2.95 3.46 3.58; H28 -4.72 3.77 3.50; O29 -2.60 2.97 0.98; Ni(s) -0.09 0.32 -1.24; Al(s) 1.71 -0.88 0.02; Al(s) -1.00 -1.56 -0.02; Al(s) 1.16 1.89 0.15; Al(s) -1.78 1.47 0.17; Al(s) 0.53 4.74 0.14; Al(s) -4.61 0.62 0.03; Al(s) -5.04 3.58 0.11; Al(s) -2.11 4.33 -0.14"}, "run_times": ["a search for a fragment's poses with the learned potential PET-MAD (173 atoms): 3,111 s on 16 vCPUs (AMD EPYC).", "relaxations with a learned potential, and not DFT (173 atoms): 91 s on one shared H100.", "rev-vdW-DF2 relaxation of a slab, 3 runs (144 to 173 atoms): 128 to 1,406 s each on 16 vCPUs (AMD EPYC, Intel Xeon).", "rev-vdW-DF2 single point on a slab, with a search for lower electronic states, 2 runs (144 atoms): 99 to 707 s each on 16 vCPUs (AMD EPYC, Intel Xeon).", "r²SCAN+rVV10 single point on a slab, with a search for lower electronic states, 2 runs (144 to 173 atoms): 368 to 380 s each on 16 vCPUs (AMD EPYC, Intel Xeon).", "optB88-vdW single point on a slab, with a search for lower electronic states, 2 runs (144 to 173 atoms): 102 to 135 s each on 16 vCPUs (AMD EPYC).", "RPBE single point on a slab, with a search for lower electronic states, 2 runs (144 to 173 atoms): 76 to 136 s each on 16 vCPUs (AMD EPYC).", "a run of the DFT code that needed more memory, 2 runs (173 atoms): 314 to 415 s each on 16 vCPUs (AMD EPYC, Intel Xeon).", "rev-vdW-DF2 single point on a slab, with a search for lower electronic states, 2 runs (173 atoms): 278 to 383 s each on 32 vCPUs (AMD EPYC, Intel Xeon).", "rev-vdW-DF2 force constants of an adsorbate by finite differences in the DFT code, 5 runs (173 atoms): 1,161 to 4,364 s each on 16 vCPUs (AMD EPYC, Intel Xeon)."]}